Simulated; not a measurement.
{"molecule": "Ru(allyl)2(CO)2", "what": "The cross section and rate for the ionisation of bis(allyl)dicarbonylruthenium by electrons, with its polarisability, in the gas", "formula": "C8H10O2Ru", "ligands": {"allyl": "allyl", "CO": "carbonyl"}, "about": "Each species is calculated as one molecule in vacuum, in its lowest form found. Molecules are chosen to fill series, and some have never been made.", "series": ["The ions of Ru(CO)2X2, in the gas", "The ions of Ru(allyl)ₙ(CO)2, in the gas", "The ions of Ru(allyl)2(CO)ₙ, in the gas"], "method": {"structure": "The lowest form found of the neutral, a singlet, from starts that the learned potential OrbMol-v2 proposed. It was relaxed in ωB97X-D3(BJ), in PySCF.", "cross_section": "The binary-encounter-Bethe (BEB) model of Kim and Rudd (Phys. Rev. A 50, 3954), a formula with no fitted constant, on the binding and kinetic energies of Hartree–Fock orbitals from PySCF 2.15.1. Those are in def2-TZVP. The level with the largest share (43%) of the orbital that ωB97X-D3(BJ)'s ion lacks is moved to ωB97M-V's vertical ionisation energy, as is any that lies above that, and the others keep Hartree–Fock's energies, which are often too deep. The rates depend strongly on those levels, so they're rougher than the peak. It's the total over all the ions that a collision gives, but leaves out excitation followed by autoionisation. Orbitals of like energies are listed together. Atoms beyond Ne have that basis uncontracted, and SBKJC core potentials, after Huo and Kim (Chem. Phys. Lett. 319, 576). Ionisation from those cores is left out.", "on_G₀W₀'s_levels": "The same sum, on ωB97X-D3(BJ)'s orbitals in that basis, with their binding energies from PySCF's G₀W₀ (density-fitted, by analytic continuation), and with no level moved. Each estimates a band of the photoelectron spectrum, without spin–orbit coupling, though beyond about 20 eV a real band often breaks up into satellites. Levels that DFT puts deeper than 40 eV only keep DFT's energies, and are marked so. A level's make-up is Löwdin's, in the free atoms' orbitals.", "dipole_and_polarisability": "ωB97M-V without its VV10 term, in PySCF, with all electrons in x2c-TZVPPall and diffuse functions. The polarisability is the electronic part alone, from the dipole in small static fields."}, "checks_against_measurements": ["On 1 measured peak cross section of a transition metal's compound, BEB on Hartree–Fock's levels is off by 0.30 Å² (2.0%), but that is too few to judge. BEB on G₀W₀'s levels is off by 9.7%.", "The rates, and the cross sections away from the peak, aren't checked.", "On 23 measured first photoelectron bands of transition metals' compounds (mostly closed shells), G₀W₀ is off by a mean of 0.25 eV (2.6%) and at most 0.7 eV, which passes the limit of 5% that was set beforehand. Their deeper levels aren't checked.", "On 16 measured polarisabilities (of hydrides, halides, three metallocenes and OsO4), ωB97M-V is off by a mean of 0.31 Å³ (3.6%), which passes the limit of 6% that was set beforehand, as do its trends. It had no case like this one, so this counts as unchecked."], "vertical_ionisation_energy_eV": {"ωB97M-V": 8.25, "PBE0-D3(BJ)": 8.25, "r²SCAN-D4": 8.28, "B2GP-PLYP-D3(BJ)": 8.44}, "Hartree–Fock_orbitals_[binding_eV,kinetic_eV,electrons]": [[8.8, 33.1, 2], [9.7, 40.1, 2], [10.0, 50.6, 2], [10.8, 59.5, 2, "moved to the ionisation energy"], [11.3, 61.9, 2], [11.8, 38.7, 2], [12.4, 35.0, 2], [14.6, 31.7, 8], [16.2, 33.2, 4], [17.2, 51.9, 6], [17.5, 37.5, 2], [17.5, 49.0, 2], [17.8, 42.1, 2], [17.9, 48.2, 2], [18.4, 29.4, 2], [20.9, 34.3, 4], [21.9, 66.5, 4], [25.1, 37.6, 4], [29.5, 39.5, 4], [40.8, 77.4, 4], [60.3, 59.6, 6], [87.7, 37.2, 2], [306.8, 436.0, 16], [561.9, 794.4, 4]], "BEB_cross_section_Å²": {"10 eV": 0.497, "12 eV": 1.65, "15 eV": 3.81, "20 eV": 8.39, "30 eV": 16.1, "50 eV": 22.9, "70 eV": 24.7, "100 eV": 24.5, "200 eV": 20.0, "500 eV": 12.0, "1000 eV": 7.34}, "its_peak": {"eV": 80, "Å²": 24.9}, "BEB_rate_coefficient_for_Maxwellian_electrons_m³_per_s": {"kT = 2 eV": {"value": 8.4e-16, "with_the_methods'_highest_and_lowest_ionisation_energies": [8.1e-16, 8.4e-16]}, "kT = 3 eV": {"value": 5.7e-15, "with_the_methods'_highest_and_lowest_ionisation_energies": [5.5e-15, 5.7e-15]}, "kT = 5 eV": {"value": 3.3e-14, "with_the_methods'_highest_and_lowest_ionisation_energies": [3.3e-14, 3.3e-14]}, "kT = 10 eV": {"value": 1.7e-13, "with_the_methods'_highest_and_lowest_ionisation_energies": [1.6e-13, 1.7e-13]}}, "on_G₀W₀'s_levels": {"G₀W₀_levels_[binding_eV,kinetic_eV,electrons,make-up]": [[8.4, 57.6, 2, "65% Ru 4d, 21% C 2p"], [8.5, 39.2, 2, "67% C 2p, 21% Ru 4d"], [8.7, 50.1, 2, "47% Ru 4d, 39% C 2p"], [9.2, 60.7, 2, "75% Ru 4d"], [9.6, 46.3, 2, "48% C 2p, 42% Ru 4d"], [10.9, 36.9, 2, "73% C 2p"], [11.5, 35.8, 2, "66% C 2p, 21% H 1s"], [13.4, 33.0, 8, "62% C 2p, 28% H 1s"], [14.7, 34.8, 4, "66% C 2p, 22% H 1s"], [15.3, 52.1, 10, "48% O 2p, 30% C 2p"], [15.7, 48.0, 2, "48% O 2p, 37% C 2p"], [16.1, 29.3, 2, "64% C 2p, 26% H 1s"], [16.6, 29.3, 2, "58% C 2p, 24% H 1s"], [18.4, 48.1, 2, "24% C 2p, 22% C 2s"], [18.5, 65.3, 2, "43% O 2p, 22% C 2s"], [18.8, 36.3, 2, "32% C 2p, 29% H 1s"], [18.8, 50.6, 2, "26% C 2s, 23% O 2p"], [21.7, 38.6, 4, "48% C 2s, 24% C 2p"], [25.2, 40.3, 4, "66% C 2s"], [34.3, 78.5, 4, "57% O 2s"], [53.3, 60.0, 6, "97% Ru 4p", "DFT's"], [76.8, 37.5, 2, "93% Ru 4s", "DFT's"], [280.7, 435.5, 16, "99% C 1s", "DFT's"], [524.9, 793.7, 4, "100% O 1s", "DFT's"]], "BEB_cross_section_Å²": {"10 eV": 0.795, "12 eV": 2.29, "15 eV": 5.05, "20 eV": 11.0, "30 eV": 20.0, "50 eV": 27.2, "70 eV": 28.9, "100 eV": 28.3, "200 eV": 22.8, "500 eV": 13.6, "1000 eV": 8.28}, "its_peak": {"eV": 76, "Å²": 29.0}, "BEB_rate_coefficient_for_Maxwellian_electrons_m³_per_s": {"kT = 2 eV": 1.1e-15, "kT = 3 eV": 7.6e-15, "kT = 5 eV": 4.3e-14, "kT = 10 eV": 2.1e-13}, "agreement": "Its first level, at 8.40 eV, is 2% above ωB97M-V's vertical ionisation energy without its spin–orbit shift. Its peak is 17% above that on Hartree–Fock's levels, and its rate at kT = 3 eV is 34% above theirs."}, "in_ωB97M-V": {"dipole_moment_D": 1.9, "mean_polarisability_Å³": 20.1}, "atoms_in_ωB97X-D3(BJ)_Å": "Ru 0.000 0.000 0.000; C 0.105 -2.172 -0.467; C -0.161 -1.956 0.906; C 0.748 -1.229 1.718; H 1.123 -2.392 -0.799; H -0.686 -2.612 -1.080; H -1.172 -2.144 1.278; H 0.445 -0.993 2.743; H 1.823 -1.380 1.591; C -2.069 0.439 0.741; C -1.090 1.208 1.423; C -0.239 2.091 0.718; H -2.638 0.894 -0.075; H -2.624 -0.310 1.313; H -0.833 0.945 2.453; H -0.633 2.685 -0.111; H 0.588 2.552 1.264; C 1.832 0.238 -0.446; O 2.930 0.445 -0.692; C -0.669 0.459 -1.719; O -1.071 0.669 -2.769", "run_times": ["ωB97X-D3(BJ) relaxations of a neutral species, with its vibrations, and its single points in four functionals and with spin–orbit coupling, and its ions at that structure, its Hartree–Fock orbitals and its dipole in small fields, in PySCF (21 atoms): 1,220 s on 16 vCPUs (AMD EPYC).", "ωB97X-D3(BJ) single points of a neutral and its cation, with the neutral's Hartree–Fock orbitals and G0W0 levels, in PySCF (21 atoms): 311 s on 16 vCPUs (AMD EPYC)."]}